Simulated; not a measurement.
{"formula": "BaSrAg", "space_group": "Pbca", "property": "orbital make-up of the electronic states", "method": {"name": "r²SCAN, with Löwdin's projections of the states", "program": "our DFT code", "known_error": "In our tests on 61 crystals, our DFT code and VASP agreed within 0.05 eV on a centre and 1 point on a share nine times in ten, but another choice of orbitals often changes a share by 10 to 60% of itself, and typically moves a centre by 0.1 eV, or by 0.3 for an early metal's d and 0.7 for a metal's p."}, "notes": ["Our DFT code projects the states on free atoms' orbitals, made orthogonal by Löwdin's method, and our own script averages over energy, so counts and shares are approximate.", "A shell's centre is the mean energy of the middle 80% of its filled states, over all its element's atoms, and its marks are the means around their 10% and 90% points. Its count includes its share of the bonds, so a formally empty shell has one too.", "Energies are from the Fermi level, and states are counted down to −12 eV, or −17 for Ba 5p. A shell may have gaps between its marks, so its centre is a mean and needn't be a level. Weight in a distant band can pull a mark far out, and the centre too.", "Densities of states are of both spins, and are converged to about 5%, except beside narrow peaks and in dips. Those at the Fermi level are averaged over about 0.1 eV, so beside a steep edge they take in its tail.", "The rest of the states lies in shells that aren't named, such as most elements' outer s, or in no orbital, as between the atoms. Most metals' empty p shells aren't projected on, so their neighbours' counts and shares take in part of that weight.", "The empty d shells of Ba and Sr are projected on for the shares, and not for the counts.", "The d shells of Ba and Sr are wide enough to take in part of the neighbours' states, so their weight at the Fermi level can be too high.", "These states are calculated without spin–orbit coupling, which would split Ba 5p."], "values": {"filled_shells": {"Ba 5p": {"electrons_per_atom": 6.0, "centre_eV": -14.65, "lower_mark_eV": -14.8, "upper_mark_eV": -14.6}, "Ag 4d": {"electrons_per_atom": 9.9, "centre_eV": -5.01, "lower_mark_eV": -5.1, "upper_mark_eV": -4.9}}, "states_at_the_fermi_level_per_eV_per_atom": 0.84, "mean_states_per_eV_per_atom_in_ranges_from_the_fermi_level": {"−1.5 to 0 eV": 0.64, "−0.3 to 0 eV": 0.88, "0 to 0.3 eV": 1.1, "0 to 1.5 eV": 1.29}, "shares_at_the_fermi_level_percent": {"Ba 5d": 43, "Sr 4d": 30, "Ag 4d": 1, "the rest": 26}, "states_at_the_fermi_level_per_eV_per_atom_of_its_element": {"Ba 5d": 1.09, "Sr 4d": 0.76, "Ag 4d": 0.024}}, "structure": {"cell": {"a": 7.943, "b": 15.347, "c": 8.429}, "sites": [["Ba", "8c", 0.1758, 0.2004, 0.1051], ["Sr", "8c", 0.0039, 0.5355, 0.7671], ["Ag", "8c", 0.2271, 0.5952, 0.4573]], "relaxed_in": "r²SCAN", "starting_structure": "a calculated one from the Alexandria database"}, "ground_state": {"method": "r²SCAN", "program": "our DFT code", "energy_above_hull_meV_per_atom": 30, "magnetic_order": "none"}, "notes_on_the_results": {"notes": ["Within 1.5 eV of the Fermi level the density of states, per eV and atom and averaged over about 0.1 eV, is highest (1.60) at +1.15 eV. Within 1.5 eV of the Fermi level it is lowest (0.32) at −0.55 eV."]}, "run_times": {"this_property": ["Our DFT code, r²SCAN single point with density of states, 2 runs (24 atoms, 75 k-points, 360-point k-mesh for the density of states): 93 s to 4.2 min each on 16 vCPUs.", "Of these, the runs added for the analysis of the shells (methods run: r²SCAN) used 25 vCPU-minutes.", "Of these, the runs added for the analysis of the Fermi level (methods run: r²SCAN) used 67 vCPU-minutes.", "A calculation may also rest on runs that weren't added for it."]}}